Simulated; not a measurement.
{"formula": "Nb4InC3", "space_group": "P6_3/mmc", "property": "orbital make-up of the electronic states", "method": {"name": "r²SCAN, with Löwdin's projections of the states", "program": "our DFT code", "known_error": "In our tests on 61 crystals, our DFT code and VASP agreed within 0.05 eV on a centre and 1 point on a share nine times in ten, but another choice of orbitals often changes a share by 10 to 60% of itself, and typically moves a centre by 0.1 eV, or by 0.3 for an early metal's d and 0.7 for a metal's p."}, "notes": ["Our DFT code projects the states on free atoms' orbitals, made orthogonal by Löwdin's method, and our own script averages over energy, so counts and shares are approximate.", "A shell's centre is the mean energy of the middle 80% of its filled states, over all its element's atoms, and its marks are the means around their 10% and 90% points. Its count includes its share of the bonds, so a formally empty shell has one too.", "Energies are from the Fermi level, and states are counted down to −17 eV. A shell may have gaps between its marks, so its centre is a mean and needn't be a level. Weight in a distant band can pull a mark far out, and the centre too.", "Densities of states are of both spins, and are converged to about 5%, except beside narrow peaks and in dips. Those at the Fermi level are averaged over about 0.1 eV, so beside a steep edge they take in its tail.", "The rest of the states lies in shells that aren't named, such as most elements' outer s, or in no orbital, as between the atoms. Most metals' empty p shells aren't projected on, so their neighbours' counts and shares take in part of that weight.", "These states are calculated without spin–orbit coupling, which would split In 5p."], "values": {"filled_shells": {"Nb 4d": {"electrons_per_atom": 4.0, "centre_eV": -3.84, "lower_mark_eV": null, "upper_mark_eV": -0.9}, "In 5s": {"electrons_per_atom": 1.1, "centre_eV": -6.17, "lower_mark_eV": -9.0, "upper_mark_eV": -3.0}, "In 5p": {"electrons_per_atom": 2.1, "centre_eV": -3.5, "lower_mark_eV": -7.7, "upper_mark_eV": -1.6}, "C 2p": {"electrons_per_atom": 3.2, "centre_eV": -4.7, "lower_mark_eV": -6.3, "upper_mark_eV": -2.5}}, "states_at_the_fermi_level_per_eV_per_atom": 0.28, "mean_states_per_eV_per_atom_in_ranges_from_the_fermi_level": {"−1.5 to 0 eV": 0.34, "−0.3 to 0 eV": 0.24, "0 to 0.3 eV": 0.32, "0 to 1.5 eV": 0.51}, "shares_at_the_fermi_level_percent": {"Nb 4d": 82, "C 2p": 9, "In 5p": 5, "In 5s": 1, "the rest": 3}, "states_at_the_fermi_level_per_eV_per_atom_of_its_element": {"Nb 4d": 0.46, "In 5s": 0.027, "In 5p": 0.12, "C 2p": 0.064}}, "structure": {"cell": {"a": 3.163, "c": 24.953}, "sites": [["Nb", "4e", 0, 0, 0.1518], ["Nb", "4f", "1/3", "2/3", 0.0535], ["In", "2c", "1/3", "2/3", 0.25], ["C", "2a", 0, 0, 0], ["C", "4f", "1/3", "2/3", 0.6052]], "relaxed_in": "r²SCAN", "starting_structure": "a calculated one from the Open Quantum Materials Database"}, "ground_state": {"method": "r²SCAN", "program": "our DFT code", "energy_above_hull_meV_per_atom": 0, "magnetic_order": "none"}, "notes_on_the_results": {"notes": ["Part of Nb 4d lies far down, among the s bands, which pull its lower mark down to −9.1 eV, so that isn't given as a value.", "Within 1.5 eV of the Fermi level the density of states, per eV and atom and averaged over about 0.1 eV, is highest (0.85) at the upper end of that range. Within 1.5 eV of the Fermi level it is lowest (0.082) at −0.65 eV."]}, "run_times": {"this_property": ["Our DFT code, r²SCAN single point with density of states (16 atoms, 507 k-points, 1,728-point k-mesh for the density of states): 20 s on 16 vCPUs (AMD EPYC)."]}}